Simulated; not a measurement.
{"material": "amorphous SiO₂/largely crystalline HfO₂ with an oxide layer of Ra, at 3.6×10¹⁴ cations/cm²", "family": "thinner and thicker dipole layers between amorphous silica and largely crystalline hafnia", "design": {"dopant": "Ra", "codopant": null, "share": 50, "cations": 4}, "added_cations_1e14_per_cm2": {"Ra": 3.63}, "method": "Learned potentials made this structure. NEP89 quenched the two films, and PET-MAD relaxed them, and then, with every mass set to 25 u, melted the middle of the stack at 5000 K, held it at 3200 K for 4.5 ps, cooled it to 1400 K in 9 ps and then to 100 K, and relaxed it. r²SCAN at 500 eV (PAW, Γ point, dipole correction) then relaxed it for up to 12 steps, towards 0.12 eV/Å. Atoms tagged 0 stayed where the potentials put them, and those tagged 2 moved as one body. The undoped stacks' and crystalline oxides' values were calculated beforehand in the DFT code, with the same PAW files. A threshold shift is the vacuum step of a blank, which is the same stack with a layer of HfO₂, less this stack's. The blank's layer has as many cations as this one. What HSE06 adds to the blank is taken from a blank with eight. No cell was tested for whether bonds still join the silica to the hafnia.", "check_against_measurements": "At this dose the method failed its check. With La, Al and Y, mean shifts from the blank were 0.165 V off, where predicting no shift gives 0.166, though the three came out in the measured order. From the stack with no layer, which wasn't the check's zero, they were 0.05 V off. The measured values were interpolated or scaled from other doses, and the other elements and quantities are unchecked at this one. No measured shift was compared for Ra.", "limits": "There is no silicon channel, gate metal or fixed charge, and the layer was put at the interface by hand. The potentials have no explicit long-range electrostatics. PET-MAD's energies favour large dipoles more than r²SCAN's do, so it probably exaggerates differences between layers. The slab's free faces can set its gap. The melt's height is fixed by an assumed volume for each oxide, which the added thickness mostly repeats.", "note": "This is one small glass. Its step scatters from glass to glass by 0.6 to 1.2 V, depending on the layer, so only the mean of many is a prediction. A state's shares are as the DFT code divides it among the atoms, and another division would give other shares.", "zero_of_the_shifts": "The blank only adds HfO₂ to HfO₂, which should shift nothing, yet its vacuum step lies 0.21 ± 0.05 V from that of the stack with no layer, for an unknown cause. So the zero of these shifts is unsure by about that much, and those from the blank were mostly more negative than the measured ones.", "threshold_shift_of_all_cells_V": {"mean": -0.875, "standard_error": 0.082, "cells": 128, "mean_from_the_stack_with_no_layer": -0.662}, "r2SCAN": {"vacuum_step_hafnia_less_silica_eV": -1.853, "slab_gap_eV": 3.966, "highest_filled_state_shares": {"O": 0.95, "Si": 0.05, "Hf": 0.0, "Ra": 0.0}, "lowest_empty_state_shares": {"O": 0.39, "Si": 0.0, "Hf": 0.61, "Ra": 0.0}, "threshold_shift_V": 1.19, "largest_force_left_eV_per_angstrom": 0.072, "dopants": {"Ra": {"effective_coordination_number": 4.96, "oxygen_bond_angstrom": 2.762, "share_of_its_oxygens_on_Si": 0.29, "share_of_its_oxygens_on_Hf": 0.88}}, "Si_O_Si_bridges": 46, "oxygens_on_one_Si": 5, "O_O_bonds": 0}, "structure_from_the_learned_potentials": {"cell_angstrom": [10.5, 10.5, 28.0], "elements": "O O O O O O O O O Si O O Si Si O Si Si Si O O O O O O O Si O O O O O Si O O O O O O O O O O Si Si Si O Si O O O Si O O O Si Si O O Si Si Si O Si O Si Si O O Si O Si Si O Hf O O Hf Hf Hf O O Hf Hf O O O O Hf O O O O Hf Hf Hf Hf Hf O O O O Hf Hf O O O Hf O Hf O O O Hf Hf O O Hf O O Hf O Hf O O O Hf Hf O O O O O O Hf O O O O O O O O O O Ra Ra O O O Ra Ra O", "tags": "01101110110101000101001000100111001000011100110111111101000100000100111121112212122111121122111111222112222212221121222222121221111122122212111111111111", "positions_angstrom": [[2.528, 2.356, 7.63], [3.05, 7.871, 10.746], [10.06, 0.491, 10.309], [9.384, 2.866, 5.357], [5.203, 2.244, 13.107], [0.782, 3.931, 11.744], [0.967, 8.3, 13.196], [5.701, 1.542, 8.015], [3.44, 3.024, 11.347], [1.851, 7.368, 9.847], [9.777, 0.232, 5.626], [1.584, 5.798, 10.193], [1.121, 2.605, 8.404], [2.336, 9.076, 13.794], [4.651, 5.591, 5.087], [5.046, 5.304, 8.241], [5.757, 1.38, 6.402], [1.092, 0.774, 10.674], [10.267, 6.33, 7.442], [7.778, 10.046, 10.147], [6.161, 8.542, 7.744], [0.676, 4.146, 8.247], [4.159, 0.498, 11.425], [8.3, 8.687, 6.075], [2.06, 7.514, 8.228], [2.782, 2.344, 6.011], [2.418, 3.098, 13.677], [6.246, 7.569, 5.302], [6.214, 5.723, 7.209], [1.313, 1.422, 12.146], [2.129, 10.112, 10.37], [0.266, 5.234, 10.94], [2.756, 3.814, 5.323], [6.211, 10.37, 5.928], [8.031, 1.769, 8.964], [10.495, 1.789, 7.562], [9.468, 9.701, 8.081], [2.093, 6.323, 5.918], [4.251, 1.66, 5.789], [4.808, 9.246, 9.874], [1.395, 2.149, 9.871], [6.693, 9.488, 12.539], [6.706, 8.83, 6.248], [8.045, 3.649, 5.943], [3.577, 9.48, 10.982], [6.029, 2.172, 10.666], [3.29, 5.213, 5.906], [10.254, 6.213, 12.154], [1.699, 10.478, 14.248], [4.897, 6.608, 9.174], [4.69, 1.964, 11.566], [5.832, 3.97, 8.92], [6.865, 7.749, 10.412], [0.468, 8.065, 10.456], [1.117, 7.121, 6.956], [8.853, 0.307, 9.222], [1.428, 1.684, 5.362], [7.371, 4.934, 5.115], [9.78, 4.975, 8.208], [1.989, 2.917, 12.106], [6.162, 5.963, 5.604], [6.855, 2.518, 5.967], [9.676, 9.382, 6.51], [8.59, 4.231, 7.383], [10.389, 1.69, 5.93], [5.694, 8.051, 9.255], [3.717, 4.89, 7.436], [0.492, 8.458, 6.265], [7.555, 8.951, 11.309], [9.534, 5.12, 9.838], [6.458, 2.436, 9.116], [10.443, 7.825, 11.966], [3.447, 9.098, 22.913], [4.487, 3.696, 14.36], [1.902, 5.39, 17.254], [5.097, 5.629, 17.139], [1.698, 2.698, 22.483], [1.698, 7.946, 22.48], [3.56, 4.286, 17.677], [6.95, 6.657, 22.849], [10.45, 2.045, 15.164], [3.447, 5.282, 21.382], [5.198, 7.946, 22.481], [8.609, 0.142, 17.312], [8.222, 5.824, 16.924], [8.146, 2.96, 17.547], [0.168, 2.555, 18.218], [10.451, 0.033, 21.382], [5.419, 3.262, 18.071], [2.067, 0.616, 16.883], [10.446, 3.848, 22.906], [5.197, 9.413, 21.093], [1.609, 1.352, 18.784], [4.994, 1.496, 18.809], [5.384, 6.804, 18.77], [3.421, 9.507, 17.125], [6.824, 4.333, 17.083], [7.224, 8.046, 18.699], [10.449, 6.659, 22.849], [3.449, 1.408, 22.855], [1.698, 4.162, 21.091], [6.807, 9.637, 17.456], [1.786, 1.717, 15.112], [8.7, 9.417, 21.089], [1.7, 1.435, 20.901], [8.701, 6.688, 20.895], [8.698, 2.696, 22.476], [10.449, 9.1, 22.907], [8.928, 1.508, 18.691], [6.945, 3.846, 22.902], [5.195, 1.434, 20.895], [6.949, 1.407, 22.846], [8.715, 6.62, 18.732], [1.492, 6.656, 18.736], [5.198, 6.685, 20.897], [2.335, 8.335, 18.169], [5.196, 2.696, 22.476], [8.697, 4.165, 21.088], [8.704, 1.437, 20.893], [10.447, 5.282, 21.381], [1.7, 6.684, 20.898], [6.948, 0.03, 21.38], [10.493, 0.207, 19.296], [3.448, 3.849, 22.908], [10.359, 5.457, 19.296], [6.947, 5.282, 21.381], [3.448, 0.031, 21.386], [3.261, 3.164, 15.988], [5.137, 0.381, 17.086], [8.99, 8.533, 12.095], [3.132, 2.734, 18.869], [3.452, 0.142, 19.17], [1.701, 9.41, 21.089], [8.699, 7.949, 22.477], [6.853, 0.553, 19.172], [3.448, 6.657, 22.853], [10.448, 1.407, 22.853], [5.196, 4.163, 21.086], [3.529, 5.759, 19.242], [6.948, 9.098, 22.906], [4.389, 5.415, 13.727], [7.272, 9.212, 15.606], [6.904, 5.461, 19.191], [5.04, 8.35, 17.512], [7.419, 1.066, 14.001], [5.56, 7.616, 14.115], [6.316, 3.706, 15.273], [10.279, 7.587, 17.949], [3.008, 8.613, 15.241], [10.078, 9.088, 15.907], [10.272, 4.389, 16.138], [3.523, 9.096, 12.72]]}, "structure_after_r2SCAN": {"cell_angstrom": [10.5, 10.5, 28.0], "elements": "O O O O O O O O O Si O O Si Si O Si Si Si O O O O O O O Si O O O O O Si O O O O O O O O O O Si Si Si O Si O O O Si O O O Si Si O O Si Si Si O Si O Si Si O O Si O Si Si O Hf O O Hf Hf Hf O O Hf Hf O O O O Hf O O O O Hf Hf Hf Hf Hf O O O O Hf Hf O O O Hf O Hf O O O Hf Hf O O Hf O O Hf O Hf O O O Hf Hf O O O O O O Hf O O O O O O O O O O Ra Ra O O O Ra Ra O", "tags": "01101110110101000101001000100111001000011100110111111101000100000100111121112212122111121122111111222112222212221121222222121221111122122212111111111111", "positions_angstrom": [[2.528, 2.356, 7.63], [2.99, 7.828, 10.768], [9.971, 0.448, 10.283], [9.384, 2.866, 5.357], [5.0, 2.188, 13.135], [0.637, 3.845, 11.686], [0.747, 8.316, 13.135], [5.701, 1.542, 8.015], [3.293, 2.997, 11.382], [1.81, 7.324, 9.842], [9.777, 0.232, 5.626], [1.542, 5.755, 10.204], [1.121, 2.605, 8.404], [2.079, 9.085, 13.747], [4.651, 5.591, 5.087], [5.046, 5.304, 8.241], [5.757, 1.38, 6.402], [1.005, 0.701, 10.606], [10.267, 6.33, 7.442], [7.665, 10.016, 10.061], [6.161, 8.542, 7.744], [0.676, 4.146, 8.247], [4.031, 0.489, 11.343], [8.3, 8.687, 6.075], [2.06, 7.514, 8.228], [2.782, 2.344, 6.011], [2.129, 2.953, 13.682], [6.246, 7.569, 5.302], [6.214, 5.723, 7.209], [1.184, 1.306, 12.091], [2.028, 10.042, 10.26], [0.202, 5.195, 10.924], [2.756, 3.814, 5.323], [6.211, 10.37, 5.928], [7.988, 1.785, 9.005], [10.495, 1.789, 7.562], [9.468, 9.701, 8.081], [2.093, 6.323, 5.918], [4.251, 1.66, 5.789], [4.689, 9.226, 9.823], [1.358, 2.09, 9.852], [6.597, 9.504, 12.501], [6.706, 8.83, 6.248], [8.045, 3.649, 5.943], [3.461, 9.469, 10.942], [5.896, 2.181, 10.673], [3.29, 5.213, 5.906], [10.164, 6.183, 12.108], [1.481, 10.483, 14.256], [4.84, 6.61, 9.144], [4.562, 1.944, 11.578], [5.824, 3.979, 8.925], [6.75, 7.741, 10.405], [0.399, 8.003, 10.394], [1.117, 7.121, 6.956], [8.774, 0.291, 9.204], [1.428, 1.684, 5.362], [7.371, 4.934, 5.115], [9.78, 4.975, 8.208], [1.825, 2.816, 12.082], [6.162, 5.963, 5.604], [6.855, 2.518, 5.967], [9.676, 9.382, 6.51], [8.59, 4.231, 7.383], [10.389, 1.69, 5.93], [5.622, 8.057, 9.232], [3.717, 4.89, 7.436], [0.492, 8.458, 6.265], [7.439, 8.963, 11.268], [9.482, 5.105, 9.813], [6.407, 2.432, 9.15], [10.306, 7.794, 11.884], [2.736, 8.979, 22.972], [4.117, 3.507, 14.436], [1.208, 5.23, 17.347], [4.432, 5.481, 17.239], [0.987, 2.578, 22.541], [0.988, 7.827, 22.539], [2.885, 4.156, 17.755], [6.239, 6.538, 22.908], [9.957, 1.888, 15.079], [2.736, 5.163, 21.441], [4.488, 7.826, 22.54], [7.879, 0.146, 17.255], [7.523, 5.68, 17.011], [7.514, 2.966, 17.931], [-0.488, 2.316, 18.201], [9.741, -0.087, 21.44], [4.728, 3.137, 18.261], [1.434, 0.478, 16.902], [9.735, 3.728, 22.965], [4.486, 9.293, 21.152], [0.944, 1.15, 18.822], [4.31, 1.326, 18.854], [4.695, 6.68, 18.84], [2.812, 9.358, 17.053], [6.154, 4.194, 17.266], [6.56, 7.926, 18.748], [9.738, 6.539, 22.908], [2.739, 1.288, 22.914], [0.988, 4.042, 21.15], [6.154, 9.482, 17.465], [1.324, 1.678, 15.144], [7.99, 9.297, 21.148], [0.99, 1.316, 20.96], [7.991, 6.568, 20.954], [7.987, 2.576, 22.534], [9.738, 8.98, 22.965], [8.241, 1.347, 18.763], [6.235, 3.727, 22.961], [4.484, 1.314, 20.954], [6.239, 1.287, 22.905], [8.031, 6.512, 18.766], [0.793, 6.553, 18.76], [4.487, 6.565, 20.956], [1.574, 8.202, 17.967], [4.486, 2.577, 22.535], [7.987, 4.045, 21.146], [7.993, 1.317, 20.952], [9.737, 5.162, 21.439], [0.99, 6.564, 20.956], [6.238, -0.089, 21.439], [9.801, 0.034, 19.358], [2.738, 3.73, 22.967], [9.676, 5.349, 19.353], [6.236, 5.162, 21.439], [2.738, -0.088, 21.445], [2.738, 3.066, 16.056], [4.489, 0.26, 17.108], [8.863, 8.487, 11.971], [2.419, 2.564, 18.896], [2.769, -0.027, 19.237], [0.99, 9.291, 21.148], [7.989, 7.829, 22.536], [6.169, 0.385, 19.246], [2.737, 6.537, 22.911], [9.738, 1.288, 22.911], [4.485, 4.044, 21.145], [2.826, 5.659, 19.314], [6.238, 8.978, 22.965], [4.167, 5.233, 13.864], [6.657, 8.978, 15.68], [6.207, 5.358, 19.294], [4.358, 8.26, 17.67], [7.103, 0.961, 14.258], [5.241, 7.544, 13.855], [5.837, 3.355, 15.514], [9.577, 7.478, 17.993], [2.663, 8.506, 15.177], [9.685, 9.153, 16.053], [9.57, 4.168, 16.352], [3.285, 9.169, 12.695]]}, "run_times": ["melt and quench of 2 cells with the learned potential PET-MAD, 64 runs (152 atoms): 1,861 to 4,522 s each on 4 vCPUs (AMD EPYC, Intel Xeon).", "r²SCAN relaxation, 128 runs (152 atoms): 225 to 1,373 s each on 16 vCPUs (AMD EPYC, Intel Xeon).", "HSE06 single point, 4 runs (152 atoms): 377 to 443 s each on 16 vCPUs (AMD EPYC)."]}